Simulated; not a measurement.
{"step": "C2H2* → CHC* + H*", "face": "δ-Ni₂Si(100)", "about": "Part of a network of reactions for the thermal atomic layer deposition of Ni2Si on itself. The slab was cut from the crystal at rev-vdW-DF2's lattice (a = 5.016, b = 3.715, c = 7.040 Å), and is 6.9 Å thick, with its lowest 44% of atoms held and Ni outermost. In rev-vdW-DF2 it had the lowest surface energy, by only 1 to 3%, of 57 endings of 9 low-index faces that aren't polar, each in its smallest cell, at chemical potentials midway between those of the film's equilibria with its two neighbouring solids. In rev-vdW-DF2's tests of this slab with Cl, CO and an adatom, a finer k-mesh than the energies' moved an energy of adsorption by up to 0.007 eV (0.5%), a wider cell (where the site was the same) by 0.009 eV (0.7%), and more held layers by 0.07 eV (5.0%), where the percentages are of those energies' mean size. The film is taken to be this form of the crystal, though it may grow in another, or be amorphous.", "method": "Plane-wave PAW DFT in our DFT code. rev-vdW-DF2 made the structures and vibrations, from starts that learned potentials proposed, and r²SCAN+rVV10, optB88-vdW and RPBE are single points on those structures. optB88-vdW is close kin to rev-vdW-DF2, so their agreement shows little, and RPBE has no dispersion, so it binds large fragments too weakly. A star marks what is adsorbed. Each fragment is alone in its cell on a clean face, where a film that grows is crowded and rough. Energies are electronic, with no zero-point energy unless they say so. The slab is Ni48Si24, with its lowest 32 atoms held, in a cell of 1.05 nm² by 22.5 Å, with a dipole correction. Its k-mesh is 2×2 shifted for structures and 3×3 for energies, which are extrapolated from a Gaussian smearing of 0.2 eV. Each energy had a search for lower electronic states. rev-vdW-DF2's also tested for a magnet, and the other methods have spin only where it found one. Wavenumbers are with the slab held still, so by the reduced mass the stretch of a bond to one of its atoms is too low, by up to about half where that atom is much the lighter. Reactants and products are each at their lowest found, and apart, from runs that aren't among those timed here. Free molecules and solids were relaxed in rev-vdW-DF2 too, in cells and meshes of their own, and each method has one cutoff for them and the slab. Atoms count as bonded within 1.22 times the sum of their covalent radii plus 0.1 Å, and hollows of different stacking aren't told apart.", "search": "The learned potential PET-MAD began 18 scans and 40 guesses with the bonds half made, and refined the lowest, which it also tried at 24 other places. Another learned potential climbed from 32 copies of the lowest tops. DFT tried 3 of the lowest paths, and a lower one may exist. Moves between sites and conformers are taken to be faster than the step. One calculator jumped between all these structures, which is the likely cause of any warning on its trajectory's energy.", "known_errors": ["Against 15 barriers of small molecules on Ru, Rh, Ir and NiAl, derived from measurements (three are those of functionals that match molecular beams, one of them RPBE), the mean absolute error was 0.41 eV (46% of the mean size) in rev-vdW-DF2, 0.50 (55%) in r²SCAN+rVV10, 0.35 (39%) in optB88-vdW and 0.16 (18%) in RPBE. On average rev-vdW-DF2 put the 7 from the gas 0.56 eV (77%) too low, the 5 splittings on the surface 0.29 eV (31%) too low and the 3 recombinations 0.28 eV (22%) too high. In rev-vdW-DF2, 29 differences between them of over 0.2 eV (0.87 on average) were 58% off, and 86% had the right sign. So rev-vdW-DF2 missed our pass mark (0.2 eV and 25%, with differences under 50% off and 85% right in sign). RPBE met it. Trends between faces are barely tested. No measured case had a halogen, a precursor or a large ligand, or was on Mo or a silicide.", "A random 162 steps were searched again on PET-MAD alone, about three times as hard and from another seed. In rev-vdW-DF2 its top was over 0.1 eV lower (about 14% of a typical barrier) in 24, and that much higher in 11. Only 10 of the lower ones were converged saddles that lead to the products, and those were at most 0.5 eV lower.", "As a test of the program alone, VASP made r²SCAN+rVV10 single points on the same structures for 1099 steps of smaller fragments without spin. Its barriers differed from our DFT code's by a mean 0.004 eV (0.6% of their mean size), and by at most 0.03."], "outcome": "The top is a saddle that was converged on DFT's forces, with a negative curvature along its mode. DFT relaxations from its two sides gave the structures before and after it. Those could stop at 0.05 eV/Å, so either may be a shelf and no true minimum.", "top_above_the_reactants_eV": {"rev-vdW-DF2": 1.05, "r²SCAN+rVV10": 1.11, "optB88-vdW": 1.15, "RPBE": 1.15, "range": "0.10 eV, 9% of their mean size (0.10 eV without RPBE)"}, "top_above_the_free_molecule_eV": {"rev-vdW-DF2": -1.04, "r²SCAN+rVV10": -1.27, "optB88-vdW": -0.82, "RPBE": -0.28, "range": "0.99 eV, 116% of their mean size (0.45 eV without RPBE)", "signs": "agree"}, "reaction_energy_eV": {"rev-vdW-DF2": 0.55, "r²SCAN+rVV10": 0.6, "optB88-vdW": 0.57, "RPBE": 0.5, "range": "0.10 eV, 18% of their mean size (0.05 eV without RPBE)", "signs": "agree"}, "rates": {"about": "By transition-state theory, at kT/h over the highest in free energy of the top and the two sides, with no tunnelling, diffusion or count of equivalent paths. Where two fragments meet, a constant is per site, and is to be multiplied by both coverages. The adsorbate's atoms vibrate harmonically on a rigid slab, with imaginary modes and those under 50 cm⁻¹ raised to that, which understates the entropy of what is loosely bound.", "°C": [200, 300, 400], "forward": {"rev-vdW-DF2_zero_point_change_to_the_top_eV": -0.17, "rev-vdW-DF2_prefactor_over_the_top_at_300_°C_per_s": "1.9e+13", "log10_rate_constant_per_s": {"rev-vdW-DF2": [3.8, 5.5, 6.8], "r²SCAN+rVV10": [3.2, 5.1, 6.4], "optB88-vdW": [2.8, 4.7, 6.1], "RPBE": [2.8, 4.7, 6.0], "range": [1.0, 0.8, 0.8], "range_without_RPBE": [1.0, 0.8, 0.7]}}, "backward": {"rev-vdW-DF2_zero_point_change_to_the_top_eV": 0.0, "rev-vdW-DF2_prefactor_over_the_top_at_300_°C_per_s": "1.8e+12", "log10_rate_constant_per_s": {"rev-vdW-DF2": [7.0, 7.9, 8.5], "r²SCAN+rVV10": [6.9, 7.8, 8.5], "optB88-vdW": [6.1, 7.2, 7.9], "RPBE": [5.4, 6.6, 7.4], "range": [1.6, 1.3, 1.1], "range_without_RPBE": [0.9, 0.7, 0.6]}}, "from_the_gas": {"about": "Of an ideal gas that is trapped at every collision, and then either leaves or takes this step, on 15 sites a nm².", "collisions_per_site_and_s_at_10_Pa": [16000.0, 14000.0, 13000.0], "log10_chance_per_collision": {"rev-vdW-DF2": [0.0, 0.0, 0.0], "r²SCAN+rVV10": [0.0, 0.0, 0.0], "optB88-vdW": [0.0, 0.0, 0.0], "RPBE": [-0.2, -0.6, -0.9], "range": [0.2, 0.6, 0.9], "range_without_RPBE": [0.0, 0.0, 0.0]}}}, "in_rev-vdW-DF2": {"apart": {"C2H2*": "C to 2 Ni and 1 Si (×2)", "CHC*": "C to 2 Ni; C to 1 Ni", "H*": "H to 2 Ni"}, "along_the_path": {"before": {"eV_against_the_top_on_the_structures_mesh": -0.92, "parting_C3–H4_Å": 1.11, "bonded": "C to 1 Ni and 1 Si; C to 2 Ni"}, "top": {"eV_against_the_top_on_the_structures_mesh": 0.0, "parting_C3–H4_Å": 1.88, "bonded": "C to 1 Ni and 1 Si; C to 3 Ni; H to 1 Ni"}, "after": {"eV_against_the_top_on_the_structures_mesh": -0.13, "parting_C3–H4_Å": 2.99, "bonded": "C to 1 Ni and 1 Si; C to 3 Ni; H to 1 Ni and 1 Si"}}, "at_the_top": {"bonds_to_the_slab_Å": {"C1–Si(s)": [1.95], "C1–Ni(s)": [2.04], "C3–Ni(s)": [1.83, 2.04, 2.06], "H4–Ni(s)": [1.5]}, "own_bonds_Å": {"C1–H2": 1.09, "C1–C3": 1.37}, "bader_charge_e": -1.08, "bader_charges_e": {"C1": -0.67, "H2": 0.09, "C3": -0.42, "H4": -0.08}, "work_function_eV": {"clean": 4.95, "with_it": 4.88}, "d_band_centre_of_the_bonded_atoms_when_clean_eV": -1.52, "largest_move_of_a_slab_atom_Å": 0.43, "wavenumbers_cm-1": "562i 269 317 359 362 418 527 692 977 1356 1830 3055", "structure_Å": "C1 0.00 0.00 1.11; H2 0.05 -0.33 2.15; C3 -0.31 1.23 0.59; H4 -0.78 2.73 1.62; Si(s) -0.04 -1.09 -0.51; Ni(s) 1.57 0.70 0.01; Ni(s) -0.45 1.12 -1.45; Ni(s) -0.99 2.86 0.14"}}, "notes": ["No barrier was sought between the gas and its adsorbed state."], "run_times": ["a search for a fragment's poses with the learned potential PET-MAD (76 atoms): 128 s on 16 vCPUs (AMD EPYC).", "a search for a step's saddles with the learned potential PET-MAD (76 atoms): 497 s on 16 vCPUs (AMD EPYC).", "rev-vdW-DF2 search for a saddle and its ends in our DFT code, with the learned potential PET-MAD choosing the steps (76 atoms): 571 s on 16 vCPUs (AMD EPYC).", "rev-vdW-DF2 relaxation of a slab in our DFT code (72 atoms): 23 s on 16 vCPUs (AMD EPYC).", "rev-vdW-DF2 single point on a slab in our DFT code, with a search for lower electronic states, 3 runs (72 to 76 atoms): 21 to 349 s each on 16 vCPUs (AMD EPYC).", "r²SCAN+rVV10 single point on a slab in our DFT code, with a search for lower electronic states, 2 runs (72 to 76 atoms): 89 to 124 s each on 16 vCPUs (AMD EPYC).", "optB88-vdW single point on a slab in our DFT code, with a search for lower electronic states, 2 runs (72 to 76 atoms): 32 to 48 s each on 16 vCPUs (AMD EPYC).", "RPBE single point on a slab in our DFT code, with a search for lower electronic states, 2 runs (72 to 76 atoms): 26 to 45 s each on 16 vCPUs (AMD EPYC).", "searches for saddles and their ends with a learned potential, and not DFT (76 atoms): 22 s on one shared H100.", "rev-vdW-DF2 force constants of an adsorbate by finite differences in our DFT code (76 atoms): 235 s on 16 vCPUs (AMD EPYC)."]}